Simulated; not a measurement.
{"fragment": "cyclo[CH2CHCHCHCHCH]", "formula": "C6H7", "face": "C49-TiSi₂(021)", "about": "Part of a network of reactions for the thermal atomic layer deposition of TiSi2 on itself. The slab was cut from the crystal at rev-vdW-DF2's lattice (a = 3.537, b = 13.585, c = 3.572 Å), and is 8.6 Å thick, with its lowest 56% of atoms held and Si outermost. In rev-vdW-DF2 it had the lowest surface energy, by only 0.1%, of 34 endings of 9 low-index faces that aren't polar, each in its smallest cell, at chemical potentials midway between those of the film's equilibria with its two neighbouring solids. In rev-vdW-DF2's tests of this slab with Cl, CO and an adatom, a finer k-mesh than the energies' moved an energy of adsorption by up to 0.010 eV (0.7%), a wider cell (where the site was the same) by 0.01 eV (0.8%), and more held layers by 0.04 eV (3.3%), where the percentages are of those energies' mean size. By rev-vdW-DF2's static energies this ending would take up more Si even at the film's Si-poor limit, so a lone fragment here binds to a face that would probably be partly covered. The solid TiSi2 of a cycle's reactions is the usual form, against which this one's static energy is -0.015 eV an atom in rev-vdW-DF2. The film is taken to be this form of the crystal, though it may grow in another, or be amorphous.", "method": "Plane-wave PAW DFT. rev-vdW-DF2 made the structures and vibrations, from starts that learned potentials proposed, and r²SCAN+rVV10, optB88-vdW and RPBE are single points on those structures. optB88-vdW is close kin to rev-vdW-DF2, so their agreement shows little, and RPBE has no dispersion, so it binds large fragments too weakly. A star marks what is adsorbed. Each fragment is alone in its cell on a clean face, where a film that grows is crowded and rough. Energies are electronic, with no zero-point energy unless they say so. The slab is Ti30Si60, with its lowest 50 atoms held, in a cell of 1.36 nm² by 25 Å, with a dipole correction. Its k-mesh is 2×2 shifted for structures and 3×3 for energies, which are extrapolated from a Gaussian smearing of 0.2 eV. Each energy had a search for lower electronic states. rev-vdW-DF2's also tested for a magnet, and the other methods have spin only where it found one. Free molecules and solids were relaxed in rev-vdW-DF2 too, in cells and meshes of their own, and each method has one cutoff for them and the slab. Atoms count as bonded within 1.22 times the sum of their covalent radii plus 0.1 Å, and hollows of different stacking aren't told apart. Wavenumbers are with the slab held still, so by the reduced mass the stretch of a bond to one of its atoms is too low, by up to about half where that atom is much the lighter.", "search": "The learned potential PET-MAD relaxed 112 starts, which were made by docking it at random sites. It then tried 96 changes to the lowest. Another learned potential relaxed 144 more starts. DFT relaxed 5 of the proposed structures.", "known_errors": ["Against 9 binding energies of H, O and small molecules on Ru, Rh and Ir, derived from measurements, the mean absolute error was 0.33 eV (29% of the mean size) in rev-vdW-DF2, 0.49 (43%) in r²SCAN+rVV10, 0.33 (29%) in optB88-vdW and 0.29 (25%) in RPBE. In rev-vdW-DF2, all of them were too strong. RPBE's error is mostly that of NH₃ and two alkanes, which it binds too weakly or not at all. In rev-vdW-DF2, 7 differences between them of over 0.2 eV (0.61 on average) were 25% off, and 100% had the right sign. So rev-vdW-DF2 missed our pass mark (0.2 eV and 25%, with differences under 50% off and 85% right in sign). Trends between faces are barely tested. No measured case had a halogen, a precursor or a large ligand, or was on Mo or a compound.", "A random 75 early fragments were searched again, about three times as hard and from another seed. In rev-vdW-DF2 that found a state over 0.1 eV lower (3% of a mean formation energy) in 6 of them, by at most 0.8 eV. The larger ones among them had had about 50 to 65 starts on PET-MAD, where later ones have 112."], "first_starts_that_became_something_else_on_PET-MAD": {"cyclo[CCHCH2CHCHCH]* + H*": 1}, "formation_energy_eV": {"reaction": "6 CH4(g) → cyclo[CH2CHCHCHCHCH]* + 8.5 H2(g)", "rev-vdW-DF2": 5.55, "r²SCAN+rVV10": 6.24, "optB88-vdW": 5.53, "RPBE": 7.84, "range": "2.31 eV, 37% of their mean size (0.71 eV without RPBE)", "signs": "agree"}, "in_rev-vdW-DF2": {"bonded": "C to 1 Ti (×3); C to 1 Si (×2)", "bonds_to_the_slab_Å": {"C1–Ti(s)": [2.41], "C3–Ti(s)": [2.6], "C5–Si(s)": [1.92], "C10–Si(s)": [2.0], "C12–Ti(s)": [2.31]}, "own_bonds_Å": {"C1–C3": 1.38, "C3–C5": 1.49, "C5–C7": 1.54, "C7–C10": 1.55, "C1–C12": 1.44, "C10–C12": 1.52}, "bader_charge_e": -1.54, "bader_charges_e": {"C1": -0.17, "C3": -0.15, "C5": -0.58, "C7": 0.05, "C10": -0.55, "C12": -0.3}, "work_function_eV": {"clean": 4.95, "with_it": 4.43}, "d_band_centre_of_the_bonded_atoms_when_clean_eV": 1.01, "largest_move_of_a_slab_atom_Å": 1.41, "poses_and_their_eV_above_it_on_the_structures_mesh": [["C to 1 Ti (×3); C to 1 Si (×2)", 0.0], ["C to 1 Ti (×2); C to 1 Si (×2)", 0.11], ["C to 1 Si and 1 Ti (×3); C to 1 Si (×2)", 0.33]], "structure_Å": "C1 0.00 0.00 1.31; H2 0.87 0.64 1.49; C3 0.11 -1.37 1.47; H4 1.05 -1.81 1.80; C5 -1.13 -2.19 1.44; H6 -1.02 -3.12 2.03; C7 -2.35 -1.39 1.93; H8 -3.26 -2.01 1.88; H9 -2.17 -1.15 3.00; C10 -2.55 -0.04 1.19; H11 -3.18 0.62 1.81; C12 -1.23 0.65 0.93; H13 -1.20 1.74 1.14; Ti(s) 0.66 -0.58 -0.94; Si(s) -1.20 -2.72 -0.40; Si(s) -3.66 -0.38 -0.44; Ti(s) -1.92 1.68 -1.02"}, "notes_on_the_results": {"doubts": ["It moves an atom of the slab by 1.41 Å, so it doesn't simply lie on the face as that was cut."]}, "run_times": ["a search for a fragment's poses with the learned potential PET-MAD (103 atoms): 650 s on 16 vCPUs (AMD EPYC).", "relaxations with a learned potential, and not DFT (103 atoms): 16 s on one shared H100.", "rev-vdW-DF2 relaxation of a slab, 6 runs (90 to 103 atoms): 52 to 524 s each on 16 vCPUs (AMD EPYC, Intel Xeon).", "rev-vdW-DF2 single point on a slab, with a search for lower electronic states, 3 runs (90 to 103 atoms): 31 to 456 s each on 16 vCPUs (AMD EPYC, Intel Xeon).", "r²SCAN+rVV10 single point on a slab, with a search for lower electronic states, 2 runs (90 to 103 atoms): 119 to 144 s each on 16 vCPUs (AMD EPYC).", "optB88-vdW single point on a slab, with a search for lower electronic states, 2 runs (90 to 103 atoms): 33 to 110 s each on 16 vCPUs (AMD EPYC, Intel Xeon).", "RPBE single point on a slab, with a search for lower electronic states, 2 runs (90 to 103 atoms): 44 to 64 s each on 16 vCPUs (AMD EPYC).", "rev-vdW-DF2 force constants of an adsorbate by finite differences in the DFT code, 3 runs (103 atoms): 386 to 423 s each on 16 vCPUs (AMD EPYC)."]}